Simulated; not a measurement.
{"molecule": "Os(OH)3", "what": "The cross section and rate for the ionisation of trihydroxoosmium by electrons, with its polarisability, in the gas", "formula": "H3O3Os", "ligands": {"OH": "hydroxo"}, "about": "Each species is calculated as one molecule in vacuum, in its lowest form found. Molecules are chosen to fill series, and some have never been made.", "series": ["The ions of M(OH)3, in the gas", "The ions of OsX3, in the gas", "The ions of Os(OH)ₙ, in the gas"], "method": {"structure": "The lowest form found of the neutral, a doublet, from starts that the learned potential OrbMol-v2 proposed. It was relaxed in ωB97X-D3(BJ), in PySCF.", "cross_section": "The binary-encounter-Bethe (BEB) model of Kim and Rudd (Phys. Rev. A 50, 3954), a formula with no fitted constant, on the binding and kinetic energies of Hartree–Fock orbitals from PySCF 2.15.1. Those are in def2-TZVP. The level with the largest share (99%) of the orbital that ωB97X-D3(BJ)'s ion lacks is moved to ωB97M-V's vertical ionisation energy, as is any that lies above that, and the others keep Hartree–Fock's energies, which are often too deep. The rates depend strongly on those levels, so they're rougher than the peak. It's the total over all the ions that a collision gives, but leaves out excitation followed by autoionisation. Orbitals of like energies are listed together. Atoms beyond Ne have that basis uncontracted, and SBKJC core potentials, after Huo and Kim (Chem. Phys. Lett. 319, 576). Ionisation from those cores is left out.", "on_G₀W₀'s_levels": "The same sum, on ωB97X-D3(BJ)'s orbitals in that basis, with their binding energies from PySCF's G₀W₀ (density-fitted, by analytic continuation), and with no level moved. Each estimates a band of the photoelectron spectrum, without spin–orbit coupling, though beyond about 20 eV a real band often breaks up into satellites. Levels that DFT puts deeper than 40 eV only keep DFT's energies, and are marked so. A level's make-up is Löwdin's, in the free atoms' orbitals. Each spin has levels of its own, which only roughly stand for the ion's multiplets.", "dipole_and_polarisability": "ωB97M-V without its VV10 term, in PySCF, with all electrons in x2c-TZVPPall and diffuse functions. The polarisability is the electronic part alone, from the dipole in small static fields."}, "checks_against_measurements": ["On 1 measured peak cross section of a transition metal's compound, BEB on Hartree–Fock's levels is off by 0.30 Å² (2.0%), but that is too few to judge. BEB on G₀W₀'s levels is off by 9.7%.", "The rates, and the cross sections away from the peak, aren't checked.", "On 23 measured first photoelectron bands of transition metals' compounds (mostly closed shells), G₀W₀ is off by a mean of 0.25 eV (2.6%) and at most 0.7 eV, which passes the limit of 5% that was set beforehand. Their deeper levels aren't checked.", "On 16 measured polarisabilities (of hydrides, halides, three metallocenes and OsO4), ωB97M-V is off by a mean of 0.31 Å³ (3.6%), which passes the limit of 6% that was set beforehand, as do its trends. It had no case like this one, so this counts as unchecked."], "vertical_ionisation_energy_eV": {"ωB97M-V": 8.19, "PBE0-D3(BJ)": 8.07, "r²SCAN-D4": 7.86, "B2GP-PLYP-D3(BJ)": 8.06, "CCSD(T)": 8.15}, "Hartree–Fock_orbitals_[binding_eV,kinetic_eV,electrons]": [[9.8, 56.9, 1], [10.0, 61.9, 1, "moved to the ionisation energy"], [10.2, 49.2, 1], [10.5, 62.0, 1], [10.9, 57.1, 1], [13.4, 60.7, 2], [14.1, 59.1, 4], [15.6, 57.2, 3], [16.0, 56.9, 3], [18.7, 53.4, 3], [19.0, 52.2, 1], [19.5, 51.2, 2], [36.0, 74.3, 6], [61.6, 57.1, 1], [63.5, 56.2, 4], [64.7, 55.9, 1], [108.4, 42.7, 2], [559.8, 794.5, 6]], "BEB_cross_section_Å²": {"10 eV": 0.134, "12 eV": 0.554, "15 eV": 1.38, "20 eV": 3.33, "30 eV": 6.55, "50 eV": 9.45, "70 eV": 10.4, "100 eV": 10.5, "200 eV": 8.95, "500 eV": 5.56, "1000 eV": 3.45}, "its_peak": {"eV": 89, "Å²": 10.6}, "BEB_rate_coefficient_for_Maxwellian_electrons_m³_per_s": {"kT = 2 eV": {"value": 2.9e-16, "with_the_methods'_highest_and_lowest_ionisation_energies": [2.9e-16, 3.2e-16]}, "kT = 3 eV": {"value": 2.1e-15, "with_the_methods'_highest_and_lowest_ionisation_energies": [2.1e-15, 2.2e-15]}, "kT = 5 eV": {"value": 1.3e-14, "with_the_methods'_highest_and_lowest_ionisation_energies": [1.3e-14, 1.3e-14]}, "kT = 10 eV": {"value": 6.7e-14, "with_the_methods'_highest_and_lowest_ionisation_energies": [6.7e-14, 6.8e-14]}}, "on_G₀W₀'s_levels": {"G₀W₀_levels_[binding_eV,kinetic_eV,electrons,make-up]": [[7.9, 60.2, 1, "85% Os 5d"], [8.0, 44.5, 1, "72% Os 5d, 24% Os 6s"], [8.4, 54.6, 1, "79% Os 5d"], [8.5, 48.9, 1, "75% Os 5d"], [9.0, 62.1, 1, "76% Os 5d"], [12.0, 63.0, 2, "99% O 2p"], [12.6, 61.0, 4, "96% O 2p"], [13.8, 58.6, 2, "78% O 2p"], [14.2, 57.0, 3, "72% O 2p, 22% Os 5d"], [14.5, 57.8, 1, "72% O 2p, 22% Os 5d"], [17.2, 55.0, 4, "68% O 2p"], [18.0, 53.3, 2, "68% O 2p"], [29.9, 75.6, 1, "76% O 2s"], [31.2, 75.2, 5, "75% O 2s"], [55.7, 56.9, 2, "100% Os 5p", "DFT's"], [57.5, 56.5, 4, "97% Os 5p", "DFT's"], [97.5, 43.5, 2, "98% Os 5s", "DFT's"], [523.8, 793.9, 6, "100% O 1s", "DFT's"]], "BEB_cross_section_Å²": {"8 eV": 0.00935, "10 eV": 0.625, "12 eV": 1.34, "15 eV": 2.76, "20 eV": 5.36, "30 eV": 8.97, "50 eV": 12.1, "70 eV": 12.9, "100 eV": 12.8, "200 eV": 10.6, "500 eV": 6.51, "1000 eV": 4.01}, "its_peak": {"eV": 81, "Å²": 13.0}, "BEB_rate_coefficient_for_Maxwellian_electrons_m³_per_s": {"kT = 2 eV": 7.2e-16, "kT = 3 eV": 4.2e-15, "kT = 5 eV": 2.2e-14, "kT = 10 eV": 9.7e-14}, "agreement": "Its first level, at 7.87 eV, is 4% below ωB97M-V's vertical ionisation energy without its spin–orbit shift. Its peak is 23% above that on Hartree–Fock's levels, and its rate at kT = 3 eV is 105% above theirs."}, "in_ωB97M-V": {"dipole_moment_D": 1.28, "mean_polarisability_Å³": 8.32}, "atoms_in_ωB97X-D3(BJ)_Å": "Os 0.000 0.000 0.000; O 0.948 1.404 -0.753; H 1.530 1.131 -1.474; O 0.630 -1.023 1.391; H 0.423 -0.715 2.281; O -1.680 -0.247 -0.746; H -1.686 -0.901 -1.458", "run_times": ["ωB97X-D3(BJ) relaxations of a neutral species, with its vibrations, and its single points in four functionals and with spin–orbit coupling, and its ions at that structure, its Hartree–Fock orbitals and its dipole in small fields, in PySCF (7 atoms): 2,529 s on 4 vCPUs (AMD EPYC).", "ωB97X-D3(BJ) single points of a neutral and its cation, with the neutral's Hartree–Fock orbitals and G0W0 levels, in PySCF (7 atoms): 51 s on 4 vCPUs (AMD EPYC)."]}